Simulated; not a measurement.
{"property": "how strain changes a hop's barrier", "host": "zircon-type ZrSiO4", "formula": "ZrSiO4", "defect": "an interstitial Ca", "symbol": "Ca_i", "method": "Plane-wave PAW DFT, in a supercell of 180 sites with one k-point away from Γ, Gaussian smearing of 0.01 eV and no symmetry, at 0 K and without vibrations, dispersion or spin–orbit coupling. The starts are the lowest form and the highest saddle of the lowest path for long-range travel that a search with elastic bands had found in r²SCAN, without strain and with an older build. r²SCAN relaxed the atoms to 0.005 eV/Å without strain, and to 0.01 at each strain of the series. The saddle, to twice those forces, came from a minimum-mode search that tested its curvature and order once but not its ends, and was mostly followed by relaxations across that mode and our own Newton steps along it. HSE06 and PBEsol each moved the atoms again, without strain. Each method has its own lattice and elastic constants, and its cutoff's middle is 570 eV in r²SCAN, 510 eV in HSE06 and 510 eV in PBEsol. Each relaxed cell was searched for lower electronic states. A strained one starts from the unstrained structure and magnetic order, so another form may come lower under strain. Dipoles come from the stress less the perfect supercell's, averaged over the defect's own symmetry. Charged formation energies have Kumagai and Oba's correction, with r²SCAN's static permittivity and its slope in the strain. Their dipoles take the band edge's own slope, in place of the program's estimated offset. A barrier is a plain difference of energies.", "known_error": "This kind missed its check against measurements. The main methods missed five measured migration volumes, all small, by 93% of their mean size on average. Only one was in a host with a gap, germanium, where r²SCAN has the right sign but over twice the size. No saddle's anisotropy was checked. A migration volume can depend on the supercell's size, mostly in oxides and Ge. In r²SCAN a larger supercell changed 13 of 77 migration volumes by over 10% and 0.5 Å³, with a median of 19% among those. Ten of them were among the 32 in oxides, and two among the five in Ge.", "definitions": "Strain and stress are positive in tension. The conventional cell's a lies along x and its b in the plane of x and y, and tensors are listed as xx, yy, zz, yz, xz and xy. The elastic dipole is minus the formation energy's slope in the strain, with the atoms' chemical potentials fixed. The relaxation volume is that energy's slope in the pressure, where 1 Å³ is 6.24 meV/GPa. It's the crystal's change of volume at a fixed number of sites. An atom's listed neighbours are only its nearest, and may leave out bonds that are over about a tenth longer. A charged defect's values depend on where its electrons go, and have the Fermi level tied to the valence band's top unless they name the conduction band. Where a strain splits either edge, dipoles and slopes take its mean. The barrier is the saddle's energy over the lowest form's, which needn't lie beside it, and leaves out the defect's formation. The migration dipole is the saddle's less the mean over the lowest form's orientations, and a positive migration volume means that pressure raises the barrier. Under biaxial strain the crystal is a film on the named plane with a free face, and under uniaxial stress a bar along the named direction with free sides, both by linear elasticity. Slopes are for the printed orientation under each equivalent plane or direction. The series takes at each sign the one that lowers the energy most, as if the defect could turn, and does so for the form and the saddle separately, so it gives the easiest copy of this hop, which needn't be enough for long-range travel. The barrier's slopes hold only while a strain splits the lowest form's orientations by less than kT.", "notes": ["This charge needn't be the stable one at a given Fermi level.", "Without strain, one such path runs only along one line, or any equivalent one, and the search found none as low that spreads further."], "host_crystal": {"space_group": "I4_1/amd", "a_b_c_Å": {"r²SCAN": [6.623, 6.623, 5.988], "HSE06": [6.616, 6.616, 5.966], "PBEsol": [6.616, 6.616, 5.976]}, "volume_per_atom_Å3": {"r²SCAN": 10.94, "HSE06": 10.88, "PBEsol": 10.9}, "bulk_modulus_GPa": {"r²SCAN": 223, "HSE06": 223, "PBEsol": 217}, "elastic_constants_in_r²SCAN_GPa": {"C11": 417, "C12": 66, "C13": 154, "C33": 480, "C44": 110, "C66": 49}, "band_gap_eV": {"r²SCAN": 5.24, "HSE06": 6.49, "PBEsol": 4.7}, "gap_under_pressure_meV_per_GPa": {"r²SCAN": 27.6, "HSE06": 27.5, "PBEsol": 25.8}}, "lowest_form": {"charge": 2, "net_spin_μB": 0, "structure_in_r²SCAN": {"point_group_within_0.1_Å": "2", "in_words": "One Ca lies between the sites, with 6 O at 2.10 to 2.28 Å, 2 Si at 2.62 to 2.63 Å and 2 Zr at 2.85 Å. The host's other largest moves are O by 0.40 Å and O by 0.40 Å.", "nearest_atoms_Å": ["Ca 0.00 0.00 0.00", "O 2.04 -0.40 0.31", "O -2.04 -0.41 -0.27", "O 0.48 1.84 -1.12", "O -0.47 1.83 1.15", "O 0.50 -1.49 -1.63", "O -0.49 -1.48 1.67", "Si 1.89 -1.67 -0.74", "Si -1.87 -1.67 0.78", "Zr -1.86 2.01 -0.77", "Zr 1.86 2.01 0.81"]}, "Bader_charges_and_volumes_in_r²SCAN": "Ca +1.46 e and 9.5 Å³; the perfect host's O -1.52 e and 13.3 Å³; the perfect host's Si +3.32 e and 2.8 Å³; the perfect host's Zr +2.77 e and 9.6 Å³", "elastic_dipole_eV": {"r²SCAN": [29.9, 24.4, 9.7, 0.0, -2.6, 0.0], "HSE06": [30.1, 24.7, 10.3, 0.0, -2.6, 0.0], "PBEsol": [27.3, 22.1, 10.1, 0.0, -2.8, 0.0]}, "relaxation_volume_Å3": {"r²SCAN": 16.9, "HSE06": 17.2, "PBEsol": 16.0}, "relaxation_volume_with_the_Fermi_level_at_the_conduction_band_Å3": {"r²SCAN": 25.7, "HSE06": 26.0, "PBEsol": 24.2}}, "saddle": {"charge": 2, "net_spin_μB": 0, "structure_in_r²SCAN": {"point_group_within_0.1_Å": "2", "in_words": "One Ca lies between the sites, with 4 O at 2.11 to 2.14 Å, 2 O at 2.44 Å, 1 Si at 2.61 Å, 1 Zr at 2.74 Å, 2 Si at 2.90 to 2.91 Å and 2 Zr at 2.99 Å. The host's other largest moves are Zr by 0.36 Å, O by 0.34 Å, O by 0.33 Å and Si by 0.31 Å.", "nearest_atoms_Å": ["Ca 0.00 0.00 0.00", "O 2.01 0.49 -0.43", "O -0.48 -2.01 0.42", "O -0.51 1.83 0.98", "O -1.82 0.50 -0.99", "O 1.57 -0.49 1.80", "O 0.49 -1.57 -1.81", "Si -1.85 1.84 -0.01", "Zr 1.95 -1.93 0.00", "Si -1.71 -1.81 1.49", "Si 1.81 1.71 -1.50", "Zr -1.77 -1.84 -1.55", "Zr 1.85 1.77 1.54"]}, "Bader_charges_and_volumes_in_r²SCAN": "Ca +1.46 e and 9.7 Å³", "elastic_dipole_eV": {"r²SCAN": [26.7, 26.7, 7.7, -1.2, -1.2, 0.8], "HSE06": [27.2, 27.2, 8.4, -1.3, -1.3, 0.8], "PBEsol": [24.4, 24.4, 8.2, -1.3, -1.3, 0.7]}, "relaxation_volume_Å3": {"r²SCAN": 16.3, "HSE06": 16.8, "PBEsol": 15.5}, "relaxation_volume_with_the_Fermi_level_at_the_conduction_band_Å3": {"r²SCAN": 25.2, "HSE06": 25.6, "PBEsol": 23.8}}, "hop": {"largest_moves_between_its_ends": "Ca by (-0.1, -0.1, 1.5) Å", "barrier_eV": {"r²SCAN": 0.07, "HSE06": 0.09, "PBEsol": 0.07}, "migration_dipole_eV": {"r²SCAN": [-0.4, -0.4, -2.0, -1.2, -1.2, 0.8], "HSE06": [-0.2, -0.2, -1.9, -1.3, -1.3, 0.8], "PBEsol": [-0.3, -0.3, -1.8, -1.3, -1.3, 0.7]}, "migration_volume_Å3": {"r²SCAN": -0.5, "HSE06": -0.4, "PBEsol": -0.5}, "slopes_of_the_barrier": {"meV_per_%_of_biaxial_strain": {"(0 0 1)": {"r²SCAN": -5, "HSE06": -8, "PBEsol": -5}}, "meV_per_%_of_strain_under_uniaxial_stress": {"[1 0 0], [0 1 0]": {"r²SCAN": -2, "HSE06": -4, "PBEsol": -2}}}, "classical_rates_with_an_assumed_prefactor_of_1e13_per_s": {"at_400_°C": "A method's barrier is under 3 kT, so such a rate doesn't apply."}}, "agreement_of_the_methods": "Each of the defect's volumes and slopes has 3 methods. Of the 6 that aren't close to zero, they agree on every sign, and their range is a median 8% of the largest size.", "series_in_r²SCAN": {"hydrostatic_pressure": {"volume_change_%": [-1.5, 0.0, 1.5], "pressure_GPa": [3.48, 0.0, -3.21], "lowest_form": {"mean_distance_from_Ca_to_its_6_nearest_O_Å": [2.184, 2.192, 2.202]}, "saddle": {"mean_distance_from_Ca_to_its_4_nearest_O_Å": [2.118, 2.124, 2.131]}, "barrier_eV": [0.057, 0.07, 0.079]}, "biaxial_strain_on_(0 0 1)": {"strain_%": [-2.0, -1.0, 0.0, 1.0, 2.0], "stress_GPa": [-8.51, -4.05, 0.0, 3.64, 6.89], "volume_change_per_unit_strain": 1.36, "lowest_form": {"mean_distance_from_Ca_to_its_6_nearest_O_Å": [2.172, 2.182, 2.192, 2.204, 2.218]}, "saddle": {"mean_distance_from_Ca_to_its_4_nearest_O_Å": [2.107, 2.115, 2.124, 2.135, 2.149]}, "barrier_eV": [0.077, 0.074, 0.07, 0.064, 0.056]}, "uniaxial_stress_along_[1 0 0]_unless_another_is_named": {"strain_%": [-1.0, 0.0, 1.0], "stress_GPa": [-3.81, 0.0, 3.53], "volume_change_per_unit_strain": 0.65, "lowest_form": {"direction": ["[0 1 0]", null, "[1 0 0]"], "mean_distance_from_Ca_to_its_6_nearest_O_Å": [2.186, 2.192, 2.196]}, "saddle": {"mean_distance_from_Ca_to_its_4_nearest_O_Å": [2.12, 2.124, 2.13]}, "barrier_eV": [0.106, 0.07, 0.095]}}, "run_times": ["r²SCAN relaxation and search for lower states of the perfect supercell, in the DFT code (180 atoms): 416 s on 8 vCPUs (AMD EPYC).", "r²SCAN relaxation and search for lower states, in the DFT code (181 atoms): 320 s on 8 vCPUs (AMD EPYC 9755).", "r²SCAN relaxations and searches for lower states under strain of the perfect supercell, in the DFT code, 4 runs (180 atoms): 612 to 976 s each on 8 vCPUs (AMD EPYC).", "r²SCAN relaxations and searches for lower states under strain, in the DFT code (181 atoms): 2,964 s on 8 vCPUs (AMD EPYC 9755).", "r²SCAN saddle search and search for lower states, in the DFT code (181 atoms): 1,282 s on 8 vCPUs (AMD EPYC 9755).", "r²SCAN saddle searches and searches for lower states under strain, in the DFT code (181 atoms): 2,720 s on 8 vCPUs (AMD EPYC 9755).", "HSE06 relaxation and search for lower states of the perfect supercell, in the DFT code (180 atoms): 40 s on one H100.", "HSE06 relaxation and search for lower states, in the DFT code (181 atoms): 35 s on one H100.", "HSE06 saddle search and search for lower states, in the DFT code (181 atoms): 35 s on one H100.", "PBEsol relaxation and search for lower states of the perfect supercell, in the DFT code (180 atoms): 130 s on 8 vCPUs (AMD EPYC).", "PBEsol relaxation and search for lower states, in the DFT code (181 atoms): 144 s on 8 vCPUs (AMD EPYC 9755).", "PBEsol saddle search and search for lower states, in the DFT code (181 atoms): 175 s on 8 vCPUs (AMD EPYC 9755)."]}